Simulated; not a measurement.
{"formula": "Cu6Zn3As4S12", "space_group": "R3", "property": "point defect", "of": {"defect": "Mg on Cu's site", "site": ["Cu", "9b", 0.037, 0.592, 0]}, "method": {"name": "r²SCAN supercell at one k-point, searched from several starting structures in PBEsol, corrected for its size, and set against HSE06's band edges", "program": "VASP 6.6.1, with our DFT code for the band edges and the permittivity, and pydefect 0.10.1 for the correction", "known_error": "Twenty donors' levels were 0.15 eV from measured ones on average, but the seven deeper than 0.1 eV were 0.4 off and the worst 1.4; formation energies were 0.5 eV off for Schottky and Frenkel pairs, nearly all in halides, and a like calculation of neutral oxygen vacancies was 0.8 eV off."}, "notes": ["The remaining notes are on the crystal's structure and ground state.", "r²SCAN puts Cu's and Ag's filled d levels too high, so such a compound's gap is typically 0.6 to 1.1 eV too narrow, and can close."], "caution": "Some of these results are doubtful; see the notes after them.", "structure": {"cell": {"a": 13.43, "c": 9.141}, "sites": [["Cu", "9b", 0.037, 0.592, 0], ["Cu", "9b", 0.0526, 0.1674, 0.6776], ["Zn", "9b", 0.1067, 0.3584, 0.9963], ["As", "3a", 0, 0, 0.3121], ["As", "9b", 0.1629, 0.1168, 0.9969], ["S", "9b", 0.0311, 0.5977, 0.7501], ["S", "9b", 0.0453, 0.1694, 0.4274], ["S", "9b", 0.1052, 0.3551, 0.7393], ["S", "9b", 0.1921, 0.1317, 0.7541]], "relaxed_in": "r²SCAN", "starting_structure": "a calculated one from the Materials Cloud three-dimensional crystals database, as copied in the data set Massive Atomic Diversity"}, "values": {"host_band_gap_eV": 1.64, "stable_charges": [1, -1], "further_charges_may_be_stable": true, "transition_levels": [{"charges": "+1/-1", "above_valence_band_eV": 1.01, "below_conduction_band_eV": 0.63}], "formation_energy_with_fermi_level_at_valence_band_top_eV": {"+1": 0.28, "0": 1.32, "-1": 2.3}, "formation_energy_with_fermi_level_in_mid_gap_eV": 1.1, "growth_for_these_energies": {"favours_the_defect": "most", "chemical_potentials_from_elements_at_0_K_eV": {"Mg": -3.02, "Cu": -0.45}, "in_equilibrium_with": ["the phases into which the crystal would decompose, in its place", "elemental As", "solid As₄S₄ from the Materials Project", "solid Cu₉As₄S₁₂ (structure by analogy)", "solid MgS from the Materials Project"]}, "capture_of_a_carrier": {"charge_before": -1, "captures": "hole", "zero_phonon_line_eV": 0.98, "relaxation_energy_eV": 0.27, "mean_phonon_energy_meV": 21, "huang_rhys_factor": 13.1, "classical_barrier_to_nonradiative_capture_eV": 0.45, "emission_peak_if_radiative_eV": 0.71, "emission_width_at_300_K_eV": 0.29}}, "ground_state": {"method": "r²SCAN", "program": "our DFT code", "energy_above_hull_meV_per_atom": 32, "magnetic_order": "none"}, "notes_on_the_results": {"notes": ["Charges from +1 to −3 were calculated, in a supercell of 50 atoms whose images lie 9.9 Å apart. There, at one mean-value k-point, away from Γ, VASP relaxed 20 defect structures with PBEsol, and then, with r²SCAN, the best at each charge that the defect held. A relaxation stops, often at its first step in the second functional, once it is predicted to gain under 4 meV more in the first or 8 meV in the second, and that gain is counted. One that runs out of steps may have up to 50 meV left. The size correction (after Kumagai and Oba) uses a static permittivity of 12.1 to 12.3 by axis. Of two sites it is on the one that is lowest at a charge of +1, by 0.02 eV in PBEsol. Its other charges were started only there, and on another site its levels may differ.", "Aligned by the mean electrostatic potential, HSE06's valence-band top lies 0.55 eV below r²SCAN's, and its conduction-band bottom 0.16 eV above r²SCAN's, whose gap is 0.93 eV with the supercell's settings. Unless it is said below, a deep level stays put while those edges move, so its depth changes by that edge's shift.", "The level (+1/−1) takes more than one electron at once, but there the charge 0 lies 0.03 eV higher, so near that a negative U isn't shown.", "At a charge of +1, it has 4 S at 2.39 to 2.43 Å, where Cu had 4 S at 2.29 Å. At a charge of −1, it has 4 S at 2.32 to 2.46 Å, where Cu had 4 S at 2.29 Å. At a charge of −3, it has 4 S at 2.31 to 2.44 Å, where Cu had 4 S at 2.29 Å.", "These energies put the crystal 32 meV per atom above its competing phases of other formulas, so it is taken as level with them, which narrows the chemical potentials' range or fixes them.", "At a charge of −1 the defect can capture a hole from the valence-band top, which frees 0.98 eV. The atoms then move, by 3.1 amu^½ Å in mass-weighted distance, and give 0.27 eV to phonons, so the emission peaks at 0.71 eV. Of that relaxation, 0.03 eV is the correction for the cell's size, mostly for the ions' polarisation beyond it. The motion and its forces are only those within the cell. By the forces that set off that motion, the phonons' mean energy is 21 meV, and so the Huang–Rhys factor is 13. That makes the band 0.18 eV wide at half its height in the cold, and 0.29 eV at 300 K. The two states' parabolas cross 0.45 eV up, which is the classical barrier to capture without light. Any error in HSE06's gap passes into these energies. This capture is at the level (0/−1), 0.98 eV above the valence-band top and 0.66 eV below the conduction-band bottom. That isn't among the levels above, since the state at a charge of 0 misses being stable by 0.03 eV where it comes nearest. In that state, with one unpaired electron and 67% of the atoms' spin on two As and two S, it has 4 S at 2.36 to 2.45 Å, where Cu had 4 S at 2.29 Å. Stiff modes rule the phonons' mean energy, so the Huang–Rhys factor is a lower bound. In our tests in GaN, this method's emission peaks were 0.15 to 0.9 eV too low.", "At a charge of −3, but for the move of the conduction-band bottom to HSE06's, electrons are bound hardly more deeply than in the perfect crystal, if at all, and may lie on the host. So that charge isn't counted. Whether a charge more negative than −1 is stable isn't known, since that turns on an energy that this method can't give.", "These numbers aren't settled, and are only for information. With the Fermi level at the valence-band top, the formation energy came out at 3.85 eV at a charge of −2 and 5.33 eV at −3. Counted from the valence-band top, the runs put the level (−1/−3) at 1.51 eV.", "This Mg has its usual valence at a charge of +1, so at −1 and −3 the last electrons may be trapped on the host's atoms beside it, or lie in its own 3s shell. Only the nearest neighbours are listed, so longer bonds may be left out."]}, "run_times": {"this_property": ["Our DFT code, r²SCAN single point (25 atoms, 3×3×3 k-mesh): 21 s on 4 vCPUs (AMD EPYC).", "Our DFT code, HSE06 single point with band energies (25 atoms, 28 k-points, bands at 2 k-points): 4.5 min on 16 vCPUs (AMD EPYC).", "Our DFT code, r²SCAN single point with band energies (25 atoms, 54 k-points, bands at 4 k-points): 17 s on 16 vCPUs (AMD EPYC).", "Our DFT code, r²SCAN DFPT Γ-point phonons, permittivity and Born charges with their ground state (25 atoms, 4×4×4 k-mesh, further k-points of its own for the field's response): 6.5 min on 16 vCPUs (AMD EPYC).", "pydefect, finite-size charge corrections, 25 runs: 2 to 3 s each on 4 vCPUs (AMD EPYC), summing to 60 s.", "Its runs, timed or not, include those on the perfect crystal, and any on an element, but not those behind its hull of competing phases."]}}